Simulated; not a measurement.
{"formula": "La2MnO5", "space_group": "P2_1/c", "property": "Bader charges", "method": {"name": "r²SCAN+U (U = 1.7 eV on Mn), with Bader's analysis of the density", "program": "our DFT code", "known_error": "In our tests on over 100 crystals, our DFT code's and VASP's mean charges of an element differed by 0.01 e in the median, and by about 0.3 e at most, in perchlorates, where our DFT code's match a calculation with all the electrons."}, "notes": ["Sites are numbered by element in the order of the structure's list, and are given only where an element's atoms differ by 0.05 e or more.", "A Bader charge is not an oxidation state: in a salt it's usually smaller, and in an alloy it also counts how the atoms share the space.", "Our own script averages the atoms' charges, and gives any maximum of the density on a bond between two like atoms of a non-metal or metalloid to those atoms.", "The remaining notes are on the crystal's structure and ground state.", "In our tests on oxides, the gap in r²SCAN with a U missed measured ones by 0.5 eV on average, and was about as often too wide as too narrow.", "r²SCAN+U can choose the wrong magnetic order, or give one to a crystal that really has none."], "caution": "The crystal's structure or ground state is in some doubt; see the notes after the results.", "values": {"mean_charges_e": {"La": 2.15, "Mn": 1.98, "O": -1.25}, "charges_of_unlike_sites_e": {"La1": 2.12, "La2": 2.17, "O1": -1.34, "O2": -1.22, "O3": -1.21, "O4": -1.23, "O5": -1.27}, "mean_basin_volumes_Å3": {"La": 17.4, "Mn": 6.6, "O": 11.8}}, "structure": {"cell": {"a": 9.568, "b": 5.641, "c": 7.595, "beta": 101.07}, "sites": [["La", "4e", 0.0773, 0.2348, 0.3908], ["La", "4e", 0.3316, 0.7533, 0.9589], ["Mn", "4e", 0.3616, 0.2484, 0.2147], ["O", "4e", 0.067, 0.6957, 0.892], ["O", "4e", 0.2145, 0.0329, 0.1502], ["O", "4e", 0.2328, 0.0092, 0.7098], ["O", "4e", 0.3635, 0.1832, 0.4653], ["O", "4e", 0.4868, 0.5253, 0.7111]], "relaxed_in": "r²SCAN+U (U = 1.7 eV on Mn)", "starting_structure": "a guess, made by putting other elements into another crystal's structure, and relaxing or resizing it with learned potentials"}, "ground_state": {"method": "r²SCAN+U", "program": "our DFT code", "energy_above_hull_meV_per_atom": 0, "magnetic_order": "antiferromagnetic"}, "notes_on_the_results": {"notes": ["The remaining notes are on the crystal's structure and ground state.", "In rougher runs, whose k-points may differ, another magnetic order lies only 0.4 meV per Mn below the one that is given, and has a gap in r²SCAN+U that is about 0.5 eV narrower."]}, "run_times": {"this_property": ["Our DFT code, r²SCAN+U single point with Bader charges (32 atoms, 96 k-points, spin-polarised): 93 s on 16 vCPUs (AMD EPYC)."]}}